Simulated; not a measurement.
{"formula": "CsAg2InCl6", "space_group": "R3", "property": "relaxed structure and formation energy", "method": {"name": "r²SCAN+rVV10", "program": "dft"}, "notes": ["The hull is built from a list of measured and predicted phases of these elements, in the same method. Most of those were relaxed by a learned potential and then loosely by DFT, which in a few left the potential's cell as it was.", "In our tests the cohesive energies of 22 transition metals missed by 0.4 eV per atom on average, and a compound carries its elements' errors in proportion.", "A label such as Ag1 counts that element's sites, in the structure's order.", "The formation energy is relative to bcc Cs, fcc Ag, fcc In and Cl₂ molecules.", "Our list of phases has no other structure of this formula, so none was compared.", "r²SCAN+rVV10 puts Cu's and Ag's filled d levels too high, so such a compound's gap is typically 1 to 2 eV too narrow, and can close."], "values": {"formation_energy_eV_per_atom": -1.31, "energy_above_hull_meV_per_atom": 60, "cohesive_energy_eV_per_atom": 3.07, "band_gap_eV": 2.12, "gap_is_direct": false, "least_direct_gap_eV": 2.17, "density_g_per_cm3": 4.21, "volume_Å3_per_atom": 26.68, "magnetic_order": "none", "dimensions_of_bonding": 3, "is_polar": true, "nearest_neighbours_Å": {"In–Cl": 2.54, "Ag–Cl": 2.69, "Cs–Cl": 3.29}, "neighbours": {"Cs": "9 Cl (3 at 3.29, 3 at 3.65 and 3 at 3.79 Å) [3 more Cl at 4.41 Å]", "Ag1": "6 Cl (3 at 2.75 and 3 at 2.76 Å)", "Ag2": "6 Cl (3 at 2.69 and 3 at 2.82 Å)", "In": "6 Cl (3 at 2.54 and 3 at 2.55 Å) [InCl₆ octahedron, angles 82 to 104°]", "Cl1": "1 In at 2.55 Å, 2 Ag at 2.69 and 2.76 Å and 1 Cs at 3.65 Å", "Cl2": "1 In at 2.54 Å, 2 Ag at 2.75 and 2.82 Å and 2 Cs at 3.29 and 3.79 Å"}, "shortest_distances_of_other_pairs_Å": {"Ag–In": 3.65, "Cs–Ag": 3.88}, "lowest_mixture_of_other_formulas": [{"formula": "Cs3In2Cl9", "space_group": "R-3c", "share_of_atoms": 0.467, "formation_energy_eV_per_atom": -1.942, "structure_is_from": "the Materials Project"}, {"formula": "AgCl", "space_group": "Fm-3m", "share_of_atoms": 0.4, "formation_energy_eV_per_atom": -0.673, "structure_is_from": "the Materials Project"}, {"formula": "InCl3", "space_group": "C2/m", "share_of_atoms": 0.133, "formation_energy_eV_per_atom": -1.461, "structure_is_by_analogy": true}], "energy_above_that_mixture_meV_per_atom": 60}, "structure": {"cell": {"a": 6.921, "c": 19.296}, "sites": [["Cs", "3a", 0, 0, 0], ["Ag", "3a", 0, 0, 0.201], ["Ag", "3a", 0, 0, 0.7336], ["In", "3a", 0, 0, 0.5446], ["Cl", "9b", 0.0176, 0.3168, 0.4719], ["Cl", "9b", 0.135, 0.7924, 0.295]], "relaxed_in": "r²SCAN+rVV10", "before_relaxation": {"source": "a calculated one from the Alexandria database", "space_group": "R3", "cell": {"a": 7.104, "c": 19.652}, "sites": [["Cs", "3a", 0, 0, 0], ["Ag", "3a", 0, 0, 0.2046], ["Ag", "3a", 0, 0, 0.7322], ["In", "3a", 0, 0, 0.5396], ["Cl", "9b", 0.0159, 0.3152, 0.4692], ["Cl", "9b", 0.128, 0.7776, 0.29]]}}, "notes_on_the_results": {"notes": ["DFT reaches this structure both by itself and after a learned potential has taken the relaxation's first steps. No distortion of lower symmetry was looked for, except any that an order of spins or orbitals brings, so the crystal may be unstable against one.", "Through its 6 Cl, Ag1 shares edges with 3 In, and corners with 6 Ag (Ag–Cl–Ag 121 to 169°). Through its 6 Cl, Ag2 shares a face with 1 In, and corners with 6 Ag (Ag–Cl–Ag 121 to 169°) and 3 In. Through its 6 Cl, In shares a face with 1 Ag, edges with 3 Ag, and corners with 3 Ag. That count leaves out Cs.", "No moments survive from a start with parallel spins.", "The band gap is indirect, from the zone-boundary point k = (0, 0.5, 1) to Γ. The least direct gap lies at a point near k = (0, 0, 0.04). Here k is in the reciprocal axes of the conventional cell."], "on_the_method": {"known_error": "On compounds with a large volume per atom in our tests, it missed measured formation enthalpies by 0.06 eV per atom and volumes by 1.7% on average. Its competing phases and elements may have used any of our builds. Put on one zero, their energies agreed within 0.13 meV per atom in nine of ten, but about one magnetic run in fifty ended in another state."}}, "run_times": {"relaxation_and_ground_state": ["The learned potential PET-MAD, first guess at the structure, which DFT may not use (10 atoms): 9 s on 4 vCPUs (AMD EPYC).", "r²SCAN+rVV10 single point, 3 runs (10 atoms): from 20 s (196 k-points) to 45 s (50 k-points, spin-polarised) on 4 vCPUs (Intel Xeon), summing to 89 s.", "r²SCAN+rVV10 relaxation (10 atoms, 50 k-points, 6 steps): 7 s on 16 vCPUs (Intel Xeon).", "r²SCAN+rVV10 relaxation (10 atoms, 25 k-points, 5 steps): 13 s on 4 vCPUs (Intel Xeon).", "r²SCAN+rVV10 single point with band energies, 3 runs (10 atoms, 50 k-points): from 11 s (bands at 7 k-points) to 20 s (bands at 41 k-points) on 4 vCPUs (Intel Xeon), summing to 46 s.", "Together these used 12 vCPU-minutes."]}}